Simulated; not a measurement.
{"film": "Cu", "face": "Cu(111)", "precursor": "[CuI]3", "co_reactants": ["SiH(CH3)3"], "about": "A calculated cycle of thermal atomic layer deposition (ALD), in growth on one face of the film itself, so it says nothing of nucleation on another material. Its values are calculated, and use a measurement only where they say so. The precursor and the process may never have been tried, and volatility wasn't calculated. * marks an adsorbed species, (g) a gas and (s) a solid. Formulas show which atoms are joined, and no multiple bonds.", "caveat": "In rev-vdW-DF2's tests of this slab with Cl, CO and an adatom, a finer k-mesh than the energies' moved an energy of adsorption by up to 0.02 eV (1.4%), a wider cell (where the site was the same) by 0.03 eV (2.2%), and more held layers by 0.04 eV (3.0%), where the percentages are of those energies' mean size.", "series": ["Thermal ALD on Cu(111) with SiH(CH3)3, in which the metal's precursor changes", "Thermal ALD on Cu(111) from [CuI]3, in which the co-reactant changes", "Thermal ALD from [CuI]3 and SiH(CH3)3, in which the film or its face changes"], "conditions": "[CuI]3 at 10 Pa for 2 s, then SiH(CH3)3 at 100 Pa for 10 s, each followed by 5 s in vacuum. Single CuI units are in equilibrium with larger molecules, which are taken to land as such units with no barrier.", "method": {"slab": "The slab was cut from the crystal at rev-vdW-DF2's lattice (a = 3.608 Å), and is 6.2 Å thick, with its lowest 50% of atoms held.", "dft": "Plane-wave PAW DFT in our DFT code. Each adsorbed fragment and each step was calculated alone on a slab about 11 to 14 Å wide. Learned potentials proposed poses and paths, and rev-vdW-DF2 gave the structures and the adsorbates' harmonic vibrations. r²SCAN+rVV10, optB88-vdW and RPBE are single points on those. optB88-vdW is close kin to rev-vdW-DF2, so their agreement shows little. RPBE has no dispersion, and can leave a molecule unbound on those structures, which acts as a false barrier to its landing, so its kinetics means little for bulky precursors.", "network": "The steps were listed by rule: the loss of each ligand, the scissions of small fragments, chosen transfers of H and of ligands, and the ways to volatile products. A step outside that list may be faster. A metal complex or silane that any of our cycles doses is taken only in the pose in which it lands, even where a step makes it on the face. Some have a form that is lower by 0.2 to about 2 eV, so such a step can be far too slow. No step here joins C* to C2*, which can matter. ", "rates": "Harmonic transition-state theory, on the adsorbates' own modes less a saddle's lowest, with those under 50 cm⁻¹ raised to that, and ideal gases with their full entropy. There's no tunnelling, and equivalent paths count once. Diffusion and a molecule's landing in its adsorbed state are assumed to have no barrier. An atom joins or leaves a solid, with no barrier, as a bare adatom. On a flat face a lone one usually lies well above the solid, so the last ligand may leave more easily at a real step or island. A metal atom can also do so with one of the face's O, as at a kink, and in a further run with one halogen. Either can give etching, which may or may not be real. Where DFT's layers of a compound film's own elements, or of Al or Zn, gather into islands, atoms also pass straight between those and the solids, which can speed etching as well as growth, though a step's values are a lone adatom's. Other atoms first have to leave theirs.", "simulation": "Our own mean-field rate equations, with 15 sites a nm² and nothing fitted to measurements, ran from the clean face for up to 100 cycles. Residues can go on building up for thousands, so even a growth that isn't marked as still changing may later fall, or stop. By-products never return, one with a metal, Si or B but no C or H leaves no faster than its vapour pressure in that functional allows (where it isn't also a reactant, and the calculated solids and 100 Pa of O2 can make it up; RPBE's is often many powers of ten above the others', and can give false etching), and the face keeps its structure. In a cycle, residues stay on top and block the face, and a solid that their chemical potentials favour is only noted. The precursor was also run by itself, on the steps that all its cycles on this face share, and once more with its metal's carbides, nitrides, oxides and phosphides free to grow and one atomic layer of the film within reach. Any carbon of its own can also become graphite, with no barrier, in a third such run, and in no other. In those three its own O, and its N except on a nitride, are crowded as its other fragments are. No other solid has a surface of its own, so the model can miss the growth of an oxide that ends a real window. The cycles ended sooner only where they repeated exactly, or were very slow to integrate. Any others are marked as still changing if their deposit varied by over 5% plus 0.005 atoms a nm² in the last 30, unless they swing. A swing's mean can depend on the time steps. Si or B that nothing takes up stays adsorbed, so its dose limits itself by assumption. Bare foreign adatoms that are under 1e-20 a site name no solid, unless the face also holds islands of them, or bare carbon chains.", "crowding": "A fragment's binding weakens as in DFT's layers of it, or of one with the same two or more atoms other than H, and steeply beyond the densest, which a small cell can make too sharp for a large ligand. Any other, and NH3, is raised by the layer's spreading pressure times its van der Waals footprint, and if it's volatile by at most its binding. Any attraction in DFT's layers is left out, unless single atoms gather into islands. A gas with a calculated vapour pressure counts as volatile above 1e-4 Pa, a sharp switch that can itself start or stop the growth. Only this cycle's own layers lend their curves, so another cycle on this face may crowd the same fragment differently. A molecule that may lie on top of the layer takes almost no room, so one that evaporates slowly can pile up past a layer. A metal complex's saddle is raised as its reactants are, and any other by the mean of its two sides. There are no hydrogen bonds between unlike species, so NH3 and H2O are hindered too much. In 5678 of our rev-vdW-DF2 calculations of a fragment or a saddle in a layer of another, made after this rule was chosen, the mean rise was 0.52 eV, and 0.80 eV by this rule, whose mean error was 0.50 eV (77% of the rises' mean size). 40% of those layers were of O, CO, Cl or F, and 75% on pure metals. A full layer can jam, since a step's products need their whole size in it, which can give a false lack of growth. Growth can be very sensitive to those sizes: making one residue 7% smaller cut one cycle's a hundredfold, and giving fragments that differ only in H their own sizes, in place of one, moved some onsets by over 200 K, in several functionals alike. The model also assumes that H crowds only H, that bare metal atoms crowd only each other, that a co-reactant's own O, N, halogen, Si, B, Al or Zn species crowd only each other (but for O beside a halide or oxide precursor), and that all the rest crowd each other. In DFT's layers those groups do crowd each other. The assumption stands in for a real layer's defects and for reactions on top of it, so the groups' amounts can add up to more than a real face holds. One further run has a single group."}, "checks_against_measurements": ["This model missed our pass mark against published processes (70% of each outcome right, and temperatures within 50 K, better than guessing their median and 75% in order). So did an earlier version, whose cases guided its changes. It ran at its own doses, on flat faces, and is fitted to no case, but wasn't built blind to any. Growth counted, self-limited or not, at any temperature that the paper tried, unless one foreign solid stayed favoured. The figures are rev-vdW-DF2's. Its new cases are too few for a pass. Of 6 processes that grew the metal, it grew it in 3, but all of those are just old cases with one more dose. In 6 that grew an oxide or a nitride, it grew no metal, but nothing else either. For 7 precursors, its temperatures of decomposition were a mean 219 K from the published ones (42% of the absolute temperature; +162 K with its sign), or 120 K (23%; +40 K) if their carbon can become graphite, against 85 K for guessing their median. Many of the published ones are only upper bounds, and one is disputed. On the old cases, which are no test of the changes, it grew the metal in 19 of the 24 that did (RPBE in 4, and rev-vdW-DF2 in 2 if every adsorbate crowds every other), and wrongly in 3 of the 11 that didn't. It was off by 78 K (16%; +58 K) in 18 lowest reported temperatures of growth, against 47 K for guessing, and by 267 K (50%; +255 K) in 8 of decomposition, or 126 K (24%; +37 K) with graphite, against 86 K. Temperatures outside 50 to 650 °C count as those ends, and without graphite 9 of the 15 precursors didn't decompose below 650 °C. Most of the processes that grew the metal burn the ligands of Ru, Rh or Ir, and none confirms the model's growth from a chloride, or of a silicide or an aluminide.", "The model also missed our pass mark on published processes for Co, Cu, Ni, Pt, W and four nitrides, with no silicide or aluminide among them. They were listed beforehand, but the model was then changed after runs on closely related cycles, and a few weren't calculated. In rev-vdW-DF2 it grew the metal in 13 of 15 that did (7 if every adsorbate crowds every other, and 4 in RPBE), though two of those were only a Cu precursor's own decomposition. The count stayed at 13 until more of nitrogen's steps were added, which made it 14, but that came after these results had been seen, so the gain is no test. It grew the metal in just 2 of 12 more that had been set aside as poorer tests. It grew a conducting nitride in 2 of 10 that did, and only from 450 °C. Of 28 that gave an oxide, another nitride or nothing, it wrongly grew the conductor in 11 (4 with that crowding), and nothing in 14. With O₂ or O₃ as the only co-reactant, all 12 processes of Co, Cu, Ni and W really gave oxides, but it gave the metal in 7. It was off by a mean 122 K (23% of the absolute temperature; +89 K with its sign) in 11 lowest reported temperatures of growth, most of all on the nitrides, against 79 K for guessing their median. In 11 temperatures of decomposition, many only bounds and none on Cu or Ni, it was off by 264 K (51%; +264 K), or 135 K (26%; +84 K) with graphite, against 66 K. Those figures count as 650 °C the 2 that didn't grow below that, and the 7 that didn't decompose (1 with graphite).", "Against the tabulated enthalpies of 26 whole reactions of 12 precursors (halides, carbonyls and RuO₄), for each molecule of precursor, the mean absolute error was 1.57 eV (47% of the mean size) in rev-vdW-DF2, 1.59 (47%) in r²SCAN+rVV10, 1.94 (57%) in optB88-vdW and 1.76 (52%) in RPBE. Every one was too far uphill in every method, so the methods' spread doesn't show this error. VASP repeated three of them in all but RPBE, and was a further 0.05 to 0.36 eV uphill (2% to 13% of the error). In rev-vdW-DF2, 93 differences between them of over 0.3 eV (5.1 on average) were 15% off, and 95% had the right sign. So rev-vdW-DF2 missed our pass mark (0.5 eV and 15%). For 3 that burn two precursors' ligands, the mean absolute error was 5.53 eV (8.9% of the mean size) in rev-vdW-DF2, 4.46 (7.1%) in r²SCAN+rVV10, 5.67 (9.1%) in optB88-vdW and 4.88 (7.8%) in RPBE. So rev-vdW-DF2 missed our pass mark (the same).", "Against 15 barriers of small molecules on Ru, Rh, Ir and NiAl, derived from measurements (three are those of functionals that match molecular beams, one of them RPBE), the mean absolute error was 0.41 eV (46% of the mean size) in rev-vdW-DF2, 0.50 (55%) in r²SCAN+rVV10, 0.35 (39%) in optB88-vdW and 0.16 (18%) in RPBE. On average rev-vdW-DF2 put the 7 from the gas 0.56 eV (77%) too low, the 5 splittings on the surface 0.29 eV (31%) too low and the 3 recombinations 0.28 eV (22%) too high. In rev-vdW-DF2, 29 differences between them of over 0.2 eV (0.87 on average) were 58% off, and 86% had the right sign. So rev-vdW-DF2 missed our pass mark (0.2 eV and 25%, with differences under 50% off and 85% right in sign). RPBE met it. Trends between faces are barely tested. No measured case had a halogen, a precursor or a large ligand, or was on Mo or a silicide.", "Against 9 binding energies of H, O and small molecules on Ru, Rh and Ir, derived from measurements, the mean absolute error was 0.33 eV (29% of the mean size) in rev-vdW-DF2, 0.49 (43%) in r²SCAN+rVV10, 0.33 (29%) in optB88-vdW and 0.29 (25%) in RPBE. In rev-vdW-DF2, all of them were too strong. RPBE's error is mostly that of NH₃ and two alkanes, which it binds too weakly or not at all. In rev-vdW-DF2, 7 differences between them of over 0.2 eV (0.61 on average) were 25% off, and 100% had the right sign. So rev-vdW-DF2 missed our pass mark (0.2 eV and 25%, with differences under 50% off and 85% right in sign). Trends between faces are barely tested. No measured case had a halogen, a precursor or a large ligand, or was on Mo or a compound."], "this_network": {"fragments": 53, "steps": {"with a saddle": 60, "with no saddle on their lowest proposed path": 4, "with an estimated top": 14, "dropped, since a fragment of theirs falls apart by itself": 3, "left out for want of a value": 2}, "layers": 10, "left_out": ["SiI(CH3)2* → SiICH3* + CH3*", "SiI* + H* → HI* + Si*"]}, "how_steps_are_given": "Each functional's list is the reaction energy and the barrier (electronic, in eV), and log10 of the rate constant per second at 200, 300 and 400 °C. All are for the bare face, and count from reactants that lie apart, so crowding changes them. A rate is the constant times each reactant's coverage, and a landing's is for one site at its dose's pressure. The bonds and the prefactor are rev-vdW-DF2's, and the prefactor goes with the electronic barrier at 300 °C. The lists of fastest steps rank only scissions, chosen transfers and desorption, and not additions or most other reverse steps, which may be faster.", "cycle": {"simulation": "rev-vdW-DF2's at 225 °C", "outcome": "self-limited growth", "its last cycle's balance for each Cu atom, to two figures, without traces but with side reactions, which an endless supply of gas can make huge": "0.33 [CuI]3(g) + 1.1 SiH(CH3)3(g) → Cu(s) + SiI(CH3)3(g) + 0.14 SiH2(CH3)2(g) + 0.38 H2(g) + 0.1 CH4(g)", "route": "One closed route along that cycle's net flows, for one unit of Cu. Others run beside it, so its net reaction needn't be the balance.", "net": {"reaction": "1/3 [CuI]3(g) + SiH(CH3)3(g) → Cu(s) + SiI(CH3)3(g) + 1/2 H2(g)", "electronic energy, and free energy at 200, 300 and 400 °C with each gas at 1 bar, in eV": {"rev-vdW-DF2": [-0.79, -0.77, -0.77, -0.76], "r²SCAN+rVV10": [-0.93, -0.91, -0.9, -0.9], "optB88-vdW": [-0.74, -0.73, -0.72, -0.72], "RPBE": [-0.42, -0.4, -0.39, -0.39]}, "agreement": "The functionals agree on the sign at 300 °C, where they differ by up to 0.51 eV, or 73% of its mean size.", "by_other_methods": {"about": "Enthalpy at 298 K, partly from measurement. The gases and the solid's free atoms are in each method, in Gaussians, with rev-vdW-DF2's vibrations. The atoms condense by their elements' measured enthalpies of sublimation (CRC Handbook, 2000), and a compound forms from its elements in rev-vdW-DF2. It has no spin–orbit coupling, whose lowering of a heavy atom would put deposition further downhill. No rate or simulation uses it. Against the tabulated enthalpies of 12 reductions of gaseous halides and oxides by H₂, the mean absolute error was 0.46 eV (20% of the mean size) in ωB97M-V, 0.55 (23%) in ωB97M(2) and 0.35 (15%) in CCSD(T). So ωB97M-V missed our pass mark (0.5 eV and 15%). On the 26 reactions by which the slabs' methods were checked, the mean absolute error was 0.72 eV (21% of the mean size) in ωB97M-V, 0.85 (25%) in ωB97M(2) and 0.32 (9.4%) in CCSD(T). On the 3 that burn ligands, the mean absolute error was 1.68 eV (2.7% of the mean size) in ωB97M-V, 1.68 (2.7%) in ωB97M(2) and 0.32 (2.1%) in CCSD(T) (on the 1 that gave a value). No scored case had Rh or Ir.", "enthalpy_at_25_°C_eV": {"CCSD(T)": -0.41, "ωB97M-V": -0.6, "ωB97M(2)": -0.37}}}, "doses": [{"dose": "[CuI]3", "sum": "1/3 [CuI]3(g) → Cu(s) + I*", "steps": [{"step": "[CuI]3(g) → 3 CuI*", "times": "1/3", "rev-vdW-DF2": [-2.55, 0.0, 3.5, 3.5, 3.5], "r²SCAN+rVV10": [-3.31, 0.0, 3.5, 3.5, 3.4], "optB88-vdW": [-2.56, 0.0, 3.5, 3.5, 3.4], "RPBE": [-0.54, 0.0, 3.5, 3.5, 3.0]}, {"step": "CuI* → Cu* + I*", "rev-vdW-DF2": [0.04, 0.12, 11.0, 11.2, 11.4], "r²SCAN+rVV10": [0.05, 0.14, 10.8, 11.1, 11.2], "optB88-vdW": [0.04, 0.12, 11.0, 11.2, 11.4], "RPBE": [0.04, 0.15, 10.7, 11.0, 11.2], "bonds_at_the_saddle": "Cu–I 3.35 Å", "log10_prefactor": 12.3}, {"step": "Cu* → Cu(s)", "reaction_energy_eV": {"rev-vdW-DF2": -0.81, "r²SCAN+rVV10": -0.97, "optB88-vdW": -0.76, "RPBE": -0.7}}]}, {"dose": "SiH(CH3)3", "sum": "SiH(CH3)3(g) + I* → SiI(CH3)3(g) + 1/2 H2(g)", "steps": [{"step": "SiH(CH3)3(g) → SiH(CH3)3*", "rev-vdW-DF2": [-0.54, 0.0, 5.0, 4.9, 4.9], "r²SCAN+rVV10": [-0.7, 0.0, 5.0, 4.9, 4.9], "optB88-vdW": [-0.63, 0.0, 5.0, 4.9, 4.9], "RPBE": [0.19, 0.19, 0.1, 0.7, 1.1]}, {"step": "SiH(CH3)3* → Si(CH3)3* + H*", "rev-vdW-DF2": [-0.15, 0.28, 9.6, 10.0, 10.2], "r²SCAN+rVV10": [-0.37, 0.18, 10.6, 10.8, 11.0], "optB88-vdW": [-0.05, 0.35, 8.7, 9.3, 9.7], "RPBE": [0.16, 0.52, 6.9, 7.8, 8.4], "bonds_at_the_saddle": "Si–H 1.89 Å", "log10_prefactor": 12.4}, {"step": "Si(CH3)3* + I* → SiI(CH3)3*", "rev-vdW-DF2": [0.65, 1.35, -2.0, 0.5, 2.3], "r²SCAN+rVV10": [0.95, 1.6, -4.6, -1.6, 0.5], "optB88-vdW": [0.58, 1.32, -1.6, 0.9, 2.6], "RPBE": [0.23, 1.23, -0.7, 1.6, 3.2], "bonds_at_the_saddle": "Si–I 3.02 Å", "log10_prefactor": 12.5}, {"step": "SiI(CH3)3* → SiI(CH3)3(g)", "rev-vdW-DF2": [0.67, 0.67, 9.6, 10.6, 11.4], "r²SCAN+rVV10": [0.85, 0.85, 7.7, 9.1, 10.0], "optB88-vdW": [0.78, 0.78, 8.4, 9.7, 10.6], "RPBE": [-0.25, 0.0, 13.0, 13.1, 13.1], "log10_prefactor": 16.5}, {"step": "2 H* → H2*", "times": "1/2", "rev-vdW-DF2": [0.37, 0.91, 4.5, 6.2, 7.4], "r²SCAN+rVV10": [0.67, 1.01, 3.6, 5.4, 6.7], "optB88-vdW": [0.27, 0.94, 4.3, 6.0, 7.2], "RPBE": [0.19, 0.94, 4.3, 6.0, 7.2], "bonds_at_the_saddle": "H–H 1.00 Å", "log10_prefactor": 14.2}, {"step": "H2* → H2(g)", "times": "1/2", "rev-vdW-DF2": [0.04, 0.04, 11.2, 11.1, 11.0], "r²SCAN+rVV10": [0.05, 0.05, 11.1, 11.1, 11.0], "optB88-vdW": [0.05, 0.05, 11.1, 11.0, 11.0], "RPBE": [-0.02, 0.0, 11.9, 11.6, 11.5], "log10_prefactor": 11.4}]}]}, "competing_reactions": {"fastest_steps_of_each_reactant_and_ligand": {"CuI*": [{"step": "CuI* → Cu* + I*", "values": "as above"}, {"step": "CuI* + Si* → Cu* + SiI*", "note": "Its top isn't a converged saddle, but is held where a learned potential's was.", "rev-vdW-DF2": [0.32, 0.32, 9.3, 10.0, 10.5], "r²SCAN+rVV10": [0.48, 0.48, 7.7, 8.6, 9.3], "optB88-vdW": [0.31, 0.31, 9.5, 10.1, 10.6], "RPBE": [-0.06, 0.0, 13.0, 13.1, 13.1], "log10_prefactor": 12.9}, {"step": "CuI* + Si(CH3)3* → Cu* + SiI(CH3)3*", "note": "Its top is the highest of several saddles.", "rev-vdW-DF2": [0.69, 1.38, -2.0, 0.5, 2.3], "r²SCAN+rVV10": [1.0, 1.67, -5.1, -2.0, 0.2], "optB88-vdW": [0.62, 1.34, -1.6, 0.9, 2.7], "RPBE": [0.27, 1.28, -1.0, 1.4, 3.1], "bonds_at_the_saddle": "Cu–I 2.71 Å, I–Si 3.03 Å", "log10_prefactor": 12.6}, {"step": "CuI* → CuI(g)", "rev-vdW-DF2": [2.61, 2.61, -11.3, -6.6, -3.3], "r²SCAN+rVV10": [3.13, 3.13, -16.8, -11.2, -7.2], "optB88-vdW": [2.61, 2.61, -11.3, -6.6, -3.3], "RPBE": [1.72, 1.72, -1.8, 1.2, 3.3], "log10_prefactor": 16.3}], "SiH(CH3)3*": [{"step": "SiH(CH3)3* → SiH(CH3)3(g)", "rev-vdW-DF2": [0.54, 0.54, 10.0, 10.9, 11.4], "r²SCAN+rVV10": [0.7, 0.7, 8.4, 9.5, 10.3], "optB88-vdW": [0.63, 0.63, 9.1, 10.1, 10.8], "RPBE": [-0.19, 0.0, 13.0, 13.1, 13.1], "log10_prefactor": 15.6}, {"step": "SiH(CH3)3* → Si(CH3)3* + H*", "values": "as above"}, {"step": "SiH(CH3)3* → SiH(CH3)2* + CH3*", "note": "Its top isn't a converged saddle, but is held where a learned potential's was.", "rev-vdW-DF2": [0.53, 1.16, -0.5, 1.5, 3.0], "r²SCAN+rVV10": [0.23, 0.94, 1.7, 3.4, 4.6], "optB88-vdW": [0.69, 1.3, -2.0, 0.3, 1.9], "RPBE": [0.96, 1.68, -6.1, -3.1, -0.9], "log10_prefactor": 11.7}]}, "the_precursor_alone": {"about": "One dose and purge of the precursor on the clean face at 400 °C, in rev-vdW-DF2's simulation.", "gases_given_off_less_taken_up_per_nm2": {"[CuI]3(g)": -2.1, "I2(g)": 1.7, "[CuI]2(g)": -0.64, "CuI(g)": -0.59, "I(g)": 0.079, "[CuI]4(g)": -0.0055}, "left_on_each_nm2": {"I*": 4.8}, "doubt": "For its gases to leave at 400 °C, the model's crowding has to weaken their binding: I2's by at least 1.2 eV. On a real face they may stay, or react in another way.", "one_of_its_routes": "[CuI]3(g) → 3 Cu(s) + 3/2 I2(g)", "steps": [{"step": "[CuI]3(g) → 3 CuI*", "values": "as above"}, {"step": "CuI* → Cu* + I*", "times": "3", "values": "as above"}, {"step": "2 I* → I2(g)", "times": "3/2", "note": "No minimum was found for I2*, whose pieces stand for it.", "rev-vdW-DF2": [3.47, 3.47, -20.9, -14.6, -10.2], "r²SCAN+rVV10": [4.16, 4.16, -28.3, -20.7, -15.4], "optB88-vdW": [3.44, 3.44, -20.6, -14.4, -10.0], "RPBE": [2.46, 2.46, -10.2, -5.8, -2.7], "log10_prefactor": 15.9}, {"step": "Cu* → Cu(s)", "times": "3", "values": "as above"}]}, "by_thermodynamics": {"about": "Each reactant's most favourable overall reaction by itself or with the film, whatever its rate, among the calculated solids and this network's gases, by rev-vdW-DF2's free energy at 300 °C.", "[CuI]3": {"reaction": "[CuI]3(g) → 3 CuI(s)", "electronic energy, and free energy at 200, 300 and 400 °C with each gas at 1 bar, in eV": {"rev-vdW-DF2": [-1.63, -0.72, -0.54, -0.37], "r²SCAN+rVV10": [-2.12, -1.21, -1.03, -0.86], "optB88-vdW": [-1.81, -0.91, -0.73, -0.56], "RPBE": [0.29, 1.19, 1.37, 1.54]}, "agreement": "The functionals disagree on the sign at 300 °C, where they differ by up to 2.40 eV, or 262% of its mean size."}, "SiH(CH3)3": {"reaction": "SiH(CH3)3(g) → SiC(s) + H2(g) + 2 CH4(g)", "electronic energy, and free energy at 200, 300 and 400 °C with each gas at 1 bar, in eV": {"rev-vdW-DF2": [-0.45, -1.55, -1.74, -1.93], "r²SCAN+rVV10": [-0.39, -1.49, -1.69, -1.88], "optB88-vdW": [-0.4, -1.51, -1.7, -1.89], "RPBE": [-0.05, -1.16, -1.35, -1.54]}, "agreement": "The functionals agree on the sign at 300 °C, where they differ by up to 0.39 eV, or 24% of its mean size."}}, "decomposition_in_the_gas": {"method": "Single points in Gaussian bases in our DFT code, on PBE0-D3(BJ) structures, for the single steps that a search with the learned potential OrbMol-v2 found likeliest. Saddles have transition-state theory's rates, and bonds that break without one a ceiling, from rejoining at every collision. The rates are for 10 Pa of the vapour in 100 Pa of N2, and are forward ones alone, so less is lost where the products rejoin. Surfaces, chains and routes of several steps aren't counted, and can be far faster. Against 5 measured rates of silanes' and aluminium alkyls' eliminations at high pressure, the rates were off by a mean factor of 18.1 in ωB97M-V, 19.8 in PBE0-D3(BJ) and 86.0 in r²SCAN-D4. As free-energy barriers, in ωB97M-V, 8 differences between them of over 0.2 eV (0.68 on average) were 29% off, and 100% had the right sign. So ωB97M-V missed our pass mark (tenfold, with differences under 50% off and 85% right in sign). No transition metal's rate was checked, nor the slowing at low pressure. These rates aren't in the simulation.", "[CuI]3": {"fastest_at_400_°C": "CuI → Cu + I", "doubts": ["These are the rates of the route through single CuI alone, and neither the vapour's rate nor a ceiling on it: at 300 °C it's mostly oligomers, which may decompose far faster by themselves."], "log10 of the calculated channels' forward rate per second at 200, 300 and 400 °C": {"ωB97M-V": [-33.1, -24.8, -18.9], "PBE0-D3(BJ)": [-33.4, -25.0, -19.1], "r²SCAN-D4": [-36.4, -27.5, -21.3], "ωB97M(2)": [-36.5, -27.6, -21.3]}, "notes_on_the_results": {"doubts": ["The splitting of Cu2I2 or Cu3I3 or Cu4I4 isn't counted as decomposition. In ωB97M-V, under 0.1% of the formula units in 10 Pa are single CuI at 100 °C, and under 0.1% at 400 °C. The total lacks their reactions with each other, and the oligomers' own channels."]}}, "SiH(CH3)3": {"fastest_at_400_°C": "SiH(CH3)3 → Si(CH3)2 + CH4", "log10 of the calculated channels' forward rate per second at 200, 300 and 400 °C": {"ωB97M-V": [-21.5, -15.3, -10.8], "PBE0-D3(BJ)": [-20.0, -14.0, -9.5], "r²SCAN-D4": [-19.3, -13.0, -8.4], "ωB97M(2)": [-22.0, -15.7, -11.0], "CCSD(T)": [-21.1, -14.9, -10.3]}}}}, "simulated_growth": {"about": "Simulated every 25 °C. Growth is the metal's atoms a nm² in the last cycle, and counts from 0.15. It's unlimited, as in chemical vapour deposition, if it's over 30 or if a dose of the precursor by itself still deposits over a quarter as much after 200 to 1,900 s of it, on the shared steps, which lack any traps or routes that this cycle's add. That deposit may then still be changing, by tenfold or more. What one reactant deposits otherwise is named at about that share, and etching is a net loss of the metal. Such rates assume an endless supply of gas. Self-limited growth needn't be saturated, since the cycle may clear the residues that stop a reactant by itself. A window is where growth is self-limited, the metal's share of the deposit is within 9 at.% of the film's, the precursor doesn't go on depositing with its residues, and no foreign solid is named. One is named only if it's favoured at the end of every dose (in unlimited growth, of the precursor's), among the elements and the incomplete set of compounds, nearly all binary, that were calculated. The face also has to hold over one atom a nm² of each of its foreign elements, even if only in whole ligands, so a solid may be favoured within a window too. Of several, the one that gains most for each of its atoms is named, though another may be more stable. Wherever growth passed those tests as self-limited, up to five cycles were also run with the precursor's dose 100 times as long, and likewise with that of any co-reactant with Al or Zn. The precursor's part of a deposit is its metal, and that co-reactant's is all the rest. Unless that part was then under 4.5 atoms a nm², or under 7.5 times the usual growth, whole runs followed with the dose 10 and 100 times as long, and one that swings gives its mean. A rise from one length to the next is steep if each usual dose's length adds over 0.15 atoms a nm², and over a quarter of the usual growth. Growth doesn't count as self-limited where that part passes 45 atoms a nm² (80 for the precursor on a metal, with a co-reactant of Si or B, or with one of Al or Zn where the precursor alone deposits under 0.15) with or after a steep rise, even if it then levels off. Where the hundredfold dose gave under 45, but over 13.5 and over 22.5 times the usual growth, a dose 1,000 times as long was run too, which counts only if its own rise is steep. All those runs start from the clean face, which a longer dose can poison sooner, so a rise can be missed. The amounts are given up to 400 °C, and not for the further runs. All four functionals put every checked deposition from a halide, a carbonyl or RuO4 too far uphill, by about half of its enthalpy's mean size, so a lack of growth, or etching, may be false even where they agree.", "doubt": "For this halide the functionals may err downhill. rev-vdW-DF2's enthalpy of 1/4 [CuI]4(g) → Cu(s) + 1/2 I2(g) at 25 °C is 0.16 eV, 62% under ωB97M-V's 0.42 (which uses the metal's measured sublimation), and optB88-vdW's is near it. So their growth, above all by the precursor alone, may be false or begin too cold. In rev-vdW-DF2 CuI's dose is over 10,000 times its vapour pressure at 50 to 175 °C, so it would probably just condense there. The model doesn't let it, so any growth there may be false. Whether rev-vdW-DF2 has a window rests on which adsorbates are assumed to crowd each other.", "rev-vdW-DF2": {"outcomes": {"50 to 75 °C": "no growth of Cu", "100 to 350 °C": "self-limited growth", "375 °C": "self-limited growth, with solid Cu15Si4 favoured", "400 °C": "growth, with solid Cu15Si4 favoured; the deposit rises steeply with a longer dose of [CuI]3, to several layers", "425 °C": "unlimited growth, with solid Cu15Si4 favoured", "450 to 650 °C": "unlimited growth"}, "°C": [100, 150, 200, 250, 300, 350, 400], "Cu in a cycle": [0.32, 1.7, 2.2, 2.6, 5.4, 9.0, 22], "Cu from the precursor alone": [0, 0, 0, 0.0058, 0.1, 0.65, 3.5], "atoms a nm² in a cycle with longer doses of [CuI]3": {"375 °C": {"times as long": [1, 10, 100], "Cu": [14, 36, 150]}, "400 °C": {"times as long": [1, 10, 100], "Cu": [22, 79, 370]}}, "at_75_°C_where_the_cycles_give_no_growth": {"left_on_each_nm2": {"I*": 5.2, "Si(CH3)3*": 2.4}, "most_limiting_step": "Si(CH3)3* + I* → SiI(CH3)3*, in the dose and purge of SiH(CH3)3. Its barrier on the bare face is 1.35 eV. Made ten times faster both ways, it raises the growth a few cycles later from 0.089 to 0.34, the most of 6 tried that pile up no residue. Over the last 20 of 200 more cycles the mean growth is 0.34 with that haste, and 0.088 without."}}, "r²SCAN+rVV10": {"outcomes": {"50 to 125 °C": "no growth of Cu", "150 to 225 °C": "no growth of Cu, with solid C favoured", "250 to 300 °C": "self-limited growth, with solid C favoured", "325 to 400 °C": "self-limited growth, with solid Cu15Si4 favoured", "425 °C": "growth, with solid Cu15Si4 favoured; the deposit rises steeply with a longer dose of [CuI]3, to several layers", "450 to 625 °C": "unlimited growth, with solid Cu15Si4 favoured", "650 °C": "unlimited growth"}, "°C": [100, 150, 200, 250, 300, 350, 400], "Cu in a cycle": [0.015, 0.034, 0.035, 2.3, 0.37, 0.58, 1.8], "Cu from the precursor alone": [0, 0, 0, 0, 0, 0.034, 0.26], "atoms a nm² in a cycle with longer doses of [CuI]3": {"300 °C": {"times as long": [1, 10, 100], "Cu": [0.37, 4.1, 8.2]}, "325 °C": {"times as long": [1, 10, 100], "Cu": [0.34, 1.6, 11]}, "350 °C": {"times as long": [1, 10, 100, 1000], "Cu": [0.58, 3.2, 24, 63]}, "375 °C": {"times as long": [1, 10, 100, 1000], "Cu": [0.99, 6.2, 41, 110]}, "400 °C": {"times as long": [1, 10, 100], "Cu": [1.8, 12, 62]}}, "still_changing_in_the_last_cycle": "150 °C", "earlier_cycles_that_did_grow_where_the_last_doesn't,_if_ten_or_more": {"150 °C": 45, "175 °C": 25, "200 °C": 14, "225 °C": 10}, "at_225_°C_where_the_cycles_give_no_growth": {"left_on_each_nm2": {"I*": 5.4, "SiI(CH3)2*": 2.8}, "most_limiting_step": "Si(CH3)3* + I* → SiI(CH3)3*, in the dose and purge of SiH(CH3)3. Its barrier on the bare face is 1.60 eV. Made ten times faster both ways, it raises the growth a few cycles later from 0.083 to 4.1, the most of 9 tried that pile up no residue. Over the last 20 of 200 more cycles the mean growth is 4.1 with that haste, and 0.083 without."}}, "optB88-vdW": {"outcomes": {"50 °C": "no growth of Cu", "75 to 375 °C": "self-limited growth", "400 to 650 °C": "unlimited growth"}, "°C": [100, 150, 200, 250, 300, 350, 400], "Cu in a cycle": [0.5, 1.8, 2.0, 2.8, 5.9, 13, 46], "Cu from the precursor alone": [0, 0, 0, 0.01, 0.14, 0.85, 4.5], "atoms a nm² in a cycle with longer doses of [CuI]3": {"375 °C": {"times as long": [1, 10, 100], "Cu": [23, 41, 200]}}, "at_50_°C_where_the_cycles_give_no_growth": {"left_on_each_nm2": {"I*": 5.2, "Si(CH3)3*": 2.5}, "most_limiting_step": "Si(CH3)3* + I* → SiI(CH3)3*, in the dose and purge of SiH(CH3)3. Its barrier on the bare face is 1.32 eV. Made ten times faster both ways, it raises the growth a few cycles later from 0.03 to 0.15, the most of 6 tried that pile up no residue. Over the last 20 of 200 more cycles the mean growth is 0.15 with that haste, and 0.03 without."}}, "RPBE": {"outcomes": {"50 to 250 °C": "no growth of Cu", "275 to 650 °C": "unlimited growth"}, "°C": [100, 150, 200, 250, 300, 350, 400], "Cu in a cycle": [0, 0, 0.005, 0.063, 0.5, 2.6, 11], "Cu from the precursor alone": [0, 0, 0.0052, 0.064, 0.5, 2.6, 11], "at_250_°C_where_the_cycles_give_no_growth": {"left_on_each_nm2": {"I*": 4.4}, "most_limiting_step": "[CuI]2(g) → 2 CuI*, in the dose and purge of [CuI]3. Its barrier on the bare face is 0.00 eV. Made ten times faster both ways, it raises the growth a few cycles later from 0.063 to 0.24, the most of 3 tried that pile up no residue. Over the last 20 of 200 more cycles the mean growth is 0.24 with that haste, and 0.063 without."}}, "rev-vdW-DF2, if every adsorbate crowds every other": {"50 to 275 °C": "no growth of Cu", "300 to 650 °C": "unlimited growth"}, "rev-vdW-DF2, if a metal atom can join or leave the film with one halogen, as at a kink": {"50 to 75 °C": "no growth of Cu", "100 to 350 °C": "self-limited growth", "375 °C": "self-limited growth, with solid Cu15Si4 favoured", "400 °C": "growth, with solid Cu15Si4 favoured; the deposit rises steeply with a longer dose of [CuI]3, to several layers", "425 °C": "unlimited growth, with solid Cu15Si4 favoured", "450 to 650 °C": "unlimited growth"}}, "one_simulated_cycle": {"about": "Cycle 4 of rev-vdW-DF2's simulation at 225 °C, on each nm². Only the largest amounts are given.", "doses": [{"dose": "[CuI]3", "gases_given_off_less_taken_up": {"SiI(CH3)3(g)": 1.1, "[CuI]3(g)": -0.75, "CH3(g)": 0.033}, "left_after_its_purge": {"I*": 5.3}}, {"dose": "SiH(CH3)3", "gases_given_off_less_taken_up": {"SiH(CH3)3(g)": -2.6, "SiI(CH3)3(g)": 1.2, "H2(g)": 0.86, "SiH2(CH3)2(g)": 0.31, "CH4(g)": 0.24, "CH3(g)": 0.041}, "left_after_its_purge": {"I*": 4.1, "Si(CH3)3*": 1.1}}]}, "simulated_window_up_to_400_°C": {"rev-vdW-DF2": "100 to 350 °C", "r²SCAN+rVV10": "none", "optB88-vdW": "75 to 375 °C", "RPBE": "none", "agreement": "The functionals disagree on whether there is one.", "rev-vdW-DF2, if every adsorbate crowds every other": "none", "rev-vdW-DF2, if the steps whose tops weren't found have no barrier": "100 to 350 °C", "rev-vdW-DF2, if a metal atom can join or leave the film with one halogen, as at a kink": "100 to 350 °C", "solids_within_a_cycle": "At 225 °C rev-vdW-DF2 favours solid C after SiH(CH3)3, by 1.21 eV an atom. The model keeps such atoms on top, for another dose to remove, so a real film may be less pure, or that solid.", "self-limited growth, without the window's other conditions": {"rev-vdW-DF2": "100 to 375 °C", "r²SCAN+rVV10": "250 to 400 °C", "optB88-vdW": "75 to 375 °C", "RPBE": "none"}}}